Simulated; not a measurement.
{"formula": "CuAsO3", "space_group": "R-3", "property": "lattice thermal conductivity", "of": {"temperature_K": 300}, "method": {"name": "harmonic phonons by finite displacements in r²SCAN", "program": "Our DFT code for the forces and phonopy 4.13 for the interpolation, with our own scripts for the force constants and sums", "known_error": "In our tests of r²SCAN, 11 of 136 crystals with a measured structure had an imaginary mode, and in 7 crystals whose lowest mode was at 20i to 73i cm⁻¹, VASP's lay within 9 cm⁻¹ of it."}, "notes": ["The electrons are smeared by 0.15 eV, which weakens any anomaly that comes from the Fermi surface.", "In a metal an imaginary mode can depend on the functional: in our test on a compound without moments, one of about 70i cm⁻¹ in r²SCAN was a real 75 in PBEsol.", "The k-points can move a metal's low modes far: in our tests a denser mesh raised one by half in one metal, and made a large imaginary one real in another.", "Wavevectors q are in the reciprocal axes of the conventional cell.", "The remaining notes are on the crystal's structure and ground state.", "r²SCAN binds monovalent Cu in oxides too weakly against divalent Cu and the metal, by about 0.1 eV for each Cu atom in our test against measurement. So it makes Cu₂O unstable against CuO and Cu, though the real one is stable.", "r²SCAN puts Cu's and Ag's filled d levels too high, so such a compound's gap is typically 0.8 to 1.5 eV too narrow, and can close."], "caution": "The crystal's structure or ground state is in some doubt; see the notes after the results.", "structure": {"cell": {"a": 4.955, "c": 14.847}, "sites": [["Cu", "6c", 0, 0, 0.1187], ["As", "6c", 0, 0, 0.3359], ["O", "18f", 0.0039, 0.3807, 0.93]], "relaxed_in": "r²SCAN", "starting_structure": "a calculated one from the Open Quantum Materials Database"}, "values": {"conductivity_W_per_m_K": null}, "ground_state": {"method": "r²SCAN", "program": "our DFT code", "energy_above_hull_meV_per_atom": 141, "magnetic_order": "none"}, "notes_on_the_results": {"notes": ["No conductivity was calculated, since the Boltzmann equation needs every phonon to be real.", "There are imaginary modes at 1 of the 4 wavevectors that were calculated. The lowest calculated mode is 39i cm⁻¹ at q = (0, 0, 3/2). It has 41% of its kinetic energy on As, 33% on Cu and 27% on O, and moves the atoms mostly perpendicular to c. So the crystal, as calculated, would distort at 0 K, unless zero-point motion prevents it. Heat can make such a structure stable, which harmonic phonons can't show.", "The remaining notes are on the crystal's structure and ground state.", "Learned potentials relaxed some other structures of this formula and put them higher, and DFT didn't calculate them, so one may still be lower."]}, "run_times": {"this_property": ["Our DFT code, r²SCAN single point (10 atoms, 648 k-points): 17 s on 4 vCPUs (AMD EPYC).", "Our DFT code, r²SCAN single point, 53 runs: from 13 s (10 atoms, 1,568 k-points) to 79 s (20 atoms, 784 k-points) on 16 vCPUs (AMD EPYC), summing to 31 min.", "phonopy, phonon spectrum and thermal properties from given force constants (10 atoms): 2 s on 4 vCPUs (AMD EPYC).", "phonopy, phonon density of states from given force constants (10 atoms): 2 s on 4 vCPUs (AMD EPYC).", "Together these used 8.2 vCPU-hours."]}}